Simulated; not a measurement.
{"formula": "Ba2TiS4", "space_group": "Pnma", "property": "large polarons", "method": {"name": "r²SCAN+rVV10, by Fröhlich's model and Feynman's solution of it, from the band masses, the Born charges and the vibrations at Γ, with the response to a field in r²SCAN", "program": "dft", "known_error": "In our tests on six simple semiconductors and halides, the electrons' coupling lay within 20% of the value that follows from measurements in five (listed by Devreese, arXiv:cond-mat/0004497) and was half of it in CuCl (whose measured phonon we took from memory), and holes, edges of d or f bands and compounds of Pb, Bi or Po weren't tested."}, "notes": ["Masses are in electron masses, at the polar phonons' energy from each band edge, and α is the Fröhlich coupling. The model leaves out short-range forces, which can trap a carrier whatever its α.", "The remaining notes are on the crystal's structure and ground state.", "The gap in r²SCAN+rVV10 is typically 20 to 30% too narrow, by our tests."], "caution": "The crystal's structure or ground state is in some doubt; see the notes after the results.", "values": {"electron_frohlich_coupling": 3.14, "electron_polaron_binding_meV": 73, "electron_polaron_mass_m_e": 1.9, "hole_frohlich_coupling": 3.38, "hole_polaron_binding_meV": 80, "hole_polaron_mass_m_e": 2.6, "mean_longitudinal_polar_phonon_meV": 22}, "structure": {"cell": {"a": 9.083, "b": 6.815, "c": 12.329}, "sites": [["Ba", "4c", 0.0246, 0.25, 0.1734], ["Ba", "4c", 0.367, 0.25, 0.9168], ["Ti", "4c", 0.2721, 0.25, 0.5737], ["S", "4c", 0.0187, 0.25, 0.9067], ["S", "4c", 0.1927, 0.25, 0.4009], ["S", "8d", 0.1672, 0.5096, 0.6503]], "relaxed_in": "r²SCAN+rVV10", "starting_structure": "a measured one from the Crystallography Open Database"}, "ground_state": {"method": "r²SCAN+rVV10", "program": "dft", "energy_above_hull_meV_per_atom": 0, "magnetic_order": "none"}, "notes_on_the_results": {"notes": ["ε∞ is 5.28 and ε₀ is 15.1, and 1/ε∞ − 1/ε₀, as a mean over directions, is 0.122. The longitudinal polar modes that screen most lie between 9 and 62 meV. One mean stands for them only roughly.", "Electrons, at Γ: the conductivity mass is 0.94, and α uses ⟨√m⟩² = 0.97. Summed over the polar modes, α is 3.14, and with a mean phonon of 22 meV the length √(ħ/2mω) is 13.3 Å. The polaron is bound by 72.8 meV, and its mass is 1.9.", "Holes, at Γ: the conductivity mass is 1.0, and α uses ⟨√m⟩² = 1.2. Summed over the polar modes, α is 3.38, and with a mean phonon of 22 meV the length √(ħ/2mω) is 12.1 Å. The polaron is bound by 79.6 meV, and its mass is 2.6. With the band's anisotropy, the coupling is taken to add to the polaron's mass as α = 4.06 would in a round band. By direction and band, the masses run from about 0.51 to 2.4 or more, so one mass stands for them only roughly.", "The remaining notes are on the crystal's structure and ground state.", "Learned potentials relaxed some other structures of this formula and put them higher, and DFT didn't calculate them, so one may still be lower."]}, "run_times": {"this_property": ["r²SCAN+rVV10 finite-difference Γ-point phonons with their ground state (28 atoms, 24 k-points): 4.0 min on 16 vCPUs (AMD EPYC).", "r²SCAN DFPT permittivity and Born charges with their ground state (28 atoms, 24 k-points, further k-points of its own for the field's response): 65 s on 16 vCPUs (AMD EPYC).", "r²SCAN+rVV10 single point with band energies, 3 runs (28 atoms, 18 k-points): from 10 s (bands at 6 k-points) to 25 s (bands at 56 k-points) on 16 vCPUs (AMD EPYC), summing to 45 s.", "r²SCAN+rVV10 single point with band energies (28 atoms, 18 k-points, bands at 1 k-point): 18 s on 4 vCPUs (AMD EPYC).", "Together these used 95 vCPU-minutes."]}}